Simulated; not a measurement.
{"material": "amorphous Sn₅₆Zn₂₃In₂₁ oxide", "nominal_atomic_percent": {"In": 7.88, "O": 62.48, "Sn": 21.01, "Zn": 8.63}, "how_its_cells_were_made": "The learned potential PET-MAD-S 1.6 cooled 6 melts of about 100 atoms (starting temperature 3400 to 3900 K) at 74 to 690 K/ps, with its pressure corrected to DFT's, to 45% of their starting temperature, and then to 300 K in a few ps. VASP, in r²SCAN+rVV10 without spin, then relaxed each glass's atoms and volume at 0 K. Springs kept the hot anions from pairing. So fast a quench leaves more disorder than a real glass has, and the composition may really crystallise or unmix.", "cell": "Number 5 of 6. One cell's values scatter about the glass's.", "atoms_in_the_cell": {"In": 8, "O": 62, "Sn": 21, "Zn": 8}, "structure": {"method": "A learned potential's quench, last relaxed in r²SCAN+rVV10 by our DFT code.", "cubic_cell_side_angstrom": 10.946, "positions_angstrom": {"In": [[0.15, 7.52, 9.32], [4.72, 2.98, 7.38], [1.65, 1.58, 8.07], [1.13, 7.62, 1.95], [9.3, 6.1, 1.21], [7.55, 8.6, 10.23], [1.7, 4.45, 2.26], [9.7, 9.91, 2.15]], "O": [[6.13, 5.36, 1.52], [4.39, 5.04, 10.66], [8.28, 0.47, 8.49], [0.06, 5.9, 2.68], [4.25, 6.95, 6.1], [6.97, 6.58, 7.64], [9.85, 9.91, 4.25], [5.69, 1.13, 7.07], [0.82, 2.74, 6.61], [4.13, 2.46, 0.72], [2.75, 6.33, 1.58], [9.63, 1.53, 10.33], [6.68, 1.81, 10.76], [5.32, 0.89, 4.18], [3.42, 2.11, 5.89], [5.11, 4.88, 4.44], [1.57, 4.48, 4.32], [0.79, 9.64, 9.76], [0.77, 3.63, 8.93], [6.49, 9.46, 8.76], [4.8, 7.61, 2.9], [10.78, 7.3, 0.37], [3.35, 0.24, 1.91], [0.83, 9.65, 2.05], [7.7, 3.02, 4.3], [10.89, 0.28, 7.51], [8.51, 4.58, 2.41], [9.35, 8.71, 8.85], [1.26, 1.34, 10.24], [9.86, 4.61, 5.49], [1.75, 3.89, 0.32], [7.24, 6.49, 4.54], [5.76, 8.23, 0.55], [1.15, 5.7, 6.59], [9.46, 4.46, 10.61], [6.03, 2.94, 2.29], [1.75, 7.39, 4.11], [8.07, 9.01, 6.26], [5.45, 9.57, 6.27], [9.82, 6.07, 8.2], [2.69, 2.63, 3.08], [7.94, 6.61, 10.53], [3.69, 10.28, 10.14], [3.42, 2.48, 9.06], [7.19, 9.72, 3.51], [8.29, 0.86, 5.8], [8.88, 3.53, 7.92], [2.89, 10.91, 7.43], [3.68, 4.83, 7.83], [8.66, 1.02, 2.48], [1.85, 6.17, 9.36], [8.9, 7.91, 2.44], [10.87, 3.02, 1.84], [3.38, 9.8, 4.51], [9.93, 7.39, 5.38], [1.38, 0.49, 4.9], [3.87, 7.87, 8.63], [6.68, 3.99, 9.47], [8.79, 10.08, 0.23], [6.4, 3.95, 6.71], [10.52, 2.1, 4.45], [1.45, 8.21, 7.59]], "Sn": [[8.41, 8.29, 4.4], [9.34, 2.87, 3.1], [2.69, 6.59, 7.54], [4.65, 6.62, 1.04], [10.9, 3.03, 10.75], [2.58, 9.45, 8.73], [8.17, 5.23, 9.1], [9.98, 10.63, 9.3], [5.81, 3.58, 0.31], [6.72, 4.63, 3.34], [3.07, 0.95, 0.0], [10.34, 0.38, 5.55], [1.68, 2.53, 4.84], [3.63, 7.86, 4.43], [4.24, 0.18, 5.86], [6.03, 5.76, 6.02], [0.24, 5.99, 4.75], [4.42, 1.8, 2.69], [7.09, 10.56, 7.16], [10.7, 4.35, 7.29], [2.74, 4.39, 9.64]], "Zn": [[9.0, 7.6, 7.18], [8.04, 2.95, 6.2], [7.3, 0.7, 4.04], [8.07, 0.95, 0.65], [7.88, 2.23, 9.21], [6.13, 8.91, 2.27], [5.53, 8.17, 7.76], [1.99, 10.53, 3.28]]}}, "density": {"method": "The volume that VASP's r²SCAN+rVV10 gave after the learned potential's quench.", "known_error": "It was 4% from the measured density (root mean square) in 45 oxide glasses and dense films.", "g_per_cm3": 6.24}, "thermal_conductivity": {"method": "Calculated by the harmonic theory of Allen and Feldman, in r²SCAN+rVV10 without spin, by our plane-wave PAW DFT code. That relaxed the cell's atoms again at its volume, to 0.003 eV/Å, and found its force constants by perturbation theory, at 500 eV and Γ. They were interpolated to 4×4×4 wavevectors, with the long-ranged forces of the Born charges. A mode's diffusivity sums its couplings to the others by the heat flux, and we gave that sum's delta function a Gaussian's standard deviation of 1 meV, which is four spacings of the lower half of the modes. The modes have Bose–Einstein statistics, and the structure is frozen at every temperature. Anharmonicity, the long free paths of sound waves, any electrons' heat and a film's interfaces are left out.", "known_error": "It usually reads low, and it failed its check on films. For about 55 bulk oxide glasses at room temperature, it gave a median 0.8 of the measured value, and 0.65 to 1.1 for eight in ten. About a quarter of those were measured as diffusivities, which we multiplied by our own heat capacities. For 19 oxide and nitride films the median was 0.8 too, but that range was 0.5 to 1.6, and it predicted the changes between one laboratory's films no better than assuming none. In–Zn and In–Ga–Zn oxides read 0.45 to 0.75, and no oxide of Hf or Zr could be checked. Other temperatures are nearly unchecked, and the cold values can be much lower still, as Si₃N₄'s was at 100 K.", "at_300_k_w_per_m_k": 0.746, "along_x_y_and_z_at_300_k_w_per_m_k": [0.701, 0.752, 0.785], "by_temperature_w_per_m_k": {"100 K": 0.413, "150 K": 0.544, "200 K": 0.636, "250 K": 0.701, "300 K": 0.746, "400 K": 0.802, "500 K": 0.832, "600 K": 0.85}}, "dielectric_response": {"method": "Perturbation theory in r²SCAN+rVV10 by our DFT code, on a shifted 2×2×2 mesh, with the ions' part from the harmonic modes at Γ. One soft mode can dominate that part in a cell.", "known_error": "These weren't themselves checked against measurements. In 356 oxide cells both constants were a median 2% above those of a method in VASP, whose static constant erred by about 25% against measured oxides. That one was 1.6 to 1.8 times too high for five of nine films with much La or Zr, and only 0.4 to 0.6 of the four highest measured constants, those of Nb₂O₅, SrTa₂O₆, LaLuO₃ and a bismuth borate.", "electronic_dielectric_constant": 4.22, "static_dielectric_constant": 14.1, "mean_born_charges_e": {"In": 3.3, "O": -2.05, "Sn": 3.98, "Zn": 2.15}}, "notes_on_the_results": {"remarks": ["1 of the 6 melts showed Bragg peaks at first, and ended amorphous only when cooled again, faster."]}, "run_times": ["r²SCAN+rVV10 relaxation, perturbation theory with a field and Allen–Feldman sums in our DFT code (99 atoms): 646 s on 16 vCPUs (AMD EPYC)."]}